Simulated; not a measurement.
{"formula": "YTi2Pt2In3", "space_group": "Amm2", "property": "electric field gradients and quadrupole couplings", "method": {"name": "r²SCAN", "program": "dft", "known_error": "These runs use's own PAW data, which differ from the ground state's."}, "notes": ["The gradients are for atoms at rest. Vzz is the tensor's principal value of largest size. A coupling is the size of eQVzz/h, for the isotope's tabulated quadrupole moment Q (Stone, IAEA, INDC(NDS)-0833, 2021). A site's number counts its element's sites in the structure's order.", "Spin–orbit coupling is left out, which can move the gradients at and beside Pt and In. In our tests it moved some heavy elements' by next to nothing, and Bi's in Bi₂Se₃ by over half.", "We haven't compared a gradient at Pt with measurement, so the known error doesn't cover it."], "caution": "Some of these results are doubtful; see the notes after them.", "structure": {"cell": {"a": 3.304, "b": 13.019, "c": 7.373}, "sites": [["Y", "2a", 0, 0, 0], ["Ti", "4d", 0, 0.2084, 0.3659], ["Pt", "4e", 0.5, 0.1757, 0.084], ["In", "2b", 0.5, 0, 0.359], ["In", "4e", 0.5, 0.1212, 0.6956]], "relaxed_in": "r²SCAN", "starting_structure": "a calculated one from the Open Quantum Materials Database"}, "values": {"sites": {"Y": {"Vzz_1e21_V_per_m2": -7.24, "asymmetry": 0.88}, "Ti": {"Vzz_1e21_V_per_m2": 2.8, "asymmetry": 0.56, "isotope": "49Ti", "quadrupole_coupling_size_MHz": 16.7, "highest_NQR_line_MHz": 3.47}, "Pt": {"Vzz_1e21_V_per_m2": 14.9, "asymmetry": 0.21, "Vzz_axis": "along a"}, "In1": {"Vzz_1e21_V_per_m2": -6.1, "asymmetry": 0.06, "isotope": "115In", "quadrupole_coupling_size_MHz": 114, "highest_NQR_line_MHz": 19.0}, "In2": {"Vzz_1e21_V_per_m2": -9.6, "asymmetry": 0.74, "isotope": "115In", "quadrupole_coupling_size_MHz": 179, "highest_NQR_line_MHz": 28.5}}}, "ground_state": {"method": "r²SCAN", "program": "dft", "energy_above_hull_meV_per_atom": 86, "magnetic_order": "none"}, "notes_on_the_results": {"notes": ["By Löwdin's projections in the DFT code, Pt's d orbitals hold 8.95 electrons, and dxy + dx²−y² − (dxz + dyz)/2 − dz² is −0.03, with z along the axis of Vzz. These counts move charge from anions to cations, so they compare only between sites with like neighbours, and to about 0.03 electron. A positive imbalance makes Vzz more positive, but uneven p orbitals, which aren't counted, often outweigh it.", "The gradient at Pt is what is left of large parts that cancel.", "At Y, Ti, In1 and In2, a coarser mesh of k-points may change the gradient by up to a quarter, or by 0.04 × 10²¹ V/m² where it is small.", "Where the asymmetry is near 1, Vzz's sign and axis say little."]}, "run_times": {"this_property": ["r²SCAN single point with electric field gradients (8 atoms, 2,496 k-points): 3.1 min on 4 vCPUs (Intel Xeon).", "r²SCAN single point with electric field gradients on a coarser k-mesh as a check (8 atoms, 1,200 k-points): 65 s on 4 vCPUs (Intel Xeon).", "r²SCAN single point (8 atoms, 600 k-points): 68 s on 4 vCPUs (Intel Xeon).", "Together these used 21 vCPU-minutes."]}}